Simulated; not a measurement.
{"formula": "HfZrIr6", "space_group": "P4/mmm", "property": "Mössbauer parameters", "of": {"nucleus": "193Ir"}, "method": {"name": "r²SCAN", "program": "dft", "known_error": "These runs use's own PAW data, which differ from the ground state's."}, "notes": ["Spin–orbit coupling is left out, which can move the gradients at and beside Hf and Ir. In our tests it moved some heavy elements' by next to nothing, and Bi's in Bi₂Se₃ by over half.", "Where the asymmetry is near 1, the signs and Vzz's axis say little."], "caution": "Some of these results are doubtful; see the notes after them.", "structure": {"cell": {"a": 5.585, "c": 3.949}, "sites": [["Hf", "1a", 0, 0, 0], ["Zr", "1c", 0.5, 0.5, 0], ["Ir", "2f", 0, 0.5, 0], ["Ir", "4k", 0.2489, 0.2489, 0.5]], "relaxed_in": "r²SCAN", "starting_structure": "a guess, made by putting other elements into another crystal's structure, and relaxing or resizing it with learned potentials"}, "values": {"sites": {"Ir1": {"isomer_shift_mm_per_s": 0.58, "quadrupole_splitting_mm_per_s": 0.71, "Vzz_1e21_V_per_m2": 4.13, "asymmetry": 0.85, "Vzz_axis": "at right angles to c (towards a neighbouring Zr)"}, "Ir2": {"isomer_shift_mm_per_s": 0.58, "quadrupole_splitting_mm_per_s": -0.62, "Vzz_1e21_V_per_m2": -4.0, "asymmetry": 0.04, "Vzz_axis": "at right angles to c"}}, "mean_isomer_shift_mm_per_s": 0.58}, "ground_state": {"method": "r²SCAN", "program": "dft", "energy_above_hull_meV_per_atom": 1, "magnetic_order": "none"}, "notes_on_the_results": {"notes": ["The parameters are for atoms at rest. Velocities are for the γ ray of 73 keV. The splitting has the sign of eQVzz, for the ground level's tabulated quadrupole moment Q of +751 mb (Stone, IAEA, INDC(NDS)-0833, 2021). A site's number counts its element's sites in the structure's order.", "At Ir1, a coarser mesh of k-points changes the quadrupole splitting by 0.04 mm/s.", "By Löwdin's projections in the DFT code, Ir1's d orbitals hold 7.92 electrons, and dxy + dx²−y² − (dxz + dyz)/2 − dz² is −0.04, with z along the axis of Vzz; Ir2's d orbitals hold 7.92 electrons, and dxy + dx²−y² − (dxz + dyz)/2 − dz² is +0.09, with z along the axis of Vzz. These counts move charge from anions to cations, so they compare only between sites with like neighbours, and to about 0.03 electron. A positive imbalance makes Vzz more positive, but uneven p orbitals, which aren't counted, often outweigh it.", "The isomer shift is against Ir metal, from the density at the nucleus by a straight line that is fitted to the measured shifts of 7 sites. So few sites make the known error itself unsure, and five of them are complex ions, which we calculated in salts of our own choice."]}, "run_times": {"this_property": ["r²SCAN single point with electric field gradients (8 atoms, 3,146 k-points): 88 s on 4 vCPUs (Intel Xeon).", "r²SCAN single point with electric field gradients on a coarser k-mesh as a check (8 atoms, 1,408 k-points): 29 s on 4 vCPUs (Intel Xeon).", "r²SCAN single point (8 atoms, 700 k-points): 19 s on 4 vCPUs (AMD EPYC).", "Together these used 9.1 vCPU-minutes."]}}